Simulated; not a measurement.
{"subject": "Segregation of Mg to the coincidence interface of Ru(0001) with Al-terminated α-Al2O3(0001)", "series": ["Guests at the coincidence interface of Ru(0001) with Al-terminated α-Al2O3(0001), in which the guest changes", "Mg at the interfaces of Ru (hcp), in which the other material or the faces that meet changes"], "method": "Plane-wave PAW r²SCAN, at a cutoff of 540 eV, with no spin–orbit coupling, zero-point energy or entropy. The periodic cell has 164 sites and one guest for every 0.76 nm² of the interface, 9.4 Å from its images. Its size is fixed, and its second interface, whose atoms are held, is 14.9 Å away across the Ru. The learned potential PET-MAD proposed forms at the interface from 19 starts. r²SCAN relaxed 5 of those forms, mostly the likeliest to be lowest. The perfect crystal, in a cell of 96 sites, was searched likewise. The starts had the guest both on sites and in holes, and an atom that it replaces goes to the perfect crystal. A guest beside a vacancy wasn't tried, and a large one may lie lower there. Nor was it tried on the sites of the Al2O3 or inside that, where it may lie lower. Relaxations ran to 0.015 eV/Å, looser than the program's default, on 6 k-points with a Gaussian smearing of 0.25 eV. Each energy is a single point on 31 k-points, at a smearing of 0.15 eV, with a search for lower electronic states, extrapolated to no smearing. In those the program solves a few k-points and interpolates to the rest, which isn't its default, and the search's trials take a coarser mesh. The other cells' meshes are about as dense. The other methods are such single points on r²SCAN's lowest structures, scaled to their own volume of Ru: PBEsol (510 eV, lengths × 0.9954) and RPBE (510 eV, lengths × 1.0116). Neighbours are an element's atoms up to 1.25 times as far as its nearest. A Bader charge is left out where the program warned that the basins are ill-defined. A segregation energy is a form's energy less that of the guest's lowest form in the perfect crystal, so a negative one means that the interface binds it. Whether the guest would dissolve or precipitate isn't tested.", "known_errors": "In our tests on 6 cases at interfaces, twice the area moved the lowest segregation energy by 0.04 eV on average (8% of the mean size, and at most 0.11 eV), and the change in the work of separation by 0.07 eV on average (8% of the mean size, and at most 0.18 eV). Harder searches on other potentials found a form over 0.05 eV lower, in the bulk or at the interface, in none of 20 random cases, and on the faces in 4 of 20. None of those tests had a compound wire or SiO2. ", "lab_check": "Too few measurements could be compared to pass or fail our segregation energies at interfaces. Against the only one, a loosely measured enthalpy at Al's interface with Al₂O₃, r²SCAN bound the guest too weakly, by 57% of the measured size.", "clean_interface": {"method": "r²SCAN", "surface_cells_of_wire_and_partner": [3, 1], "angle_between_their_shortest_lattice_vectors_deg": 30.0, "wire_strain_percent": 0, "partner_principal_strains_percent": [-1.6, -1.6], "wire_thickness_A": 14.9, "partner_thickness_A": 9.7, "wire_atoms_in_a_full_layer": 12, "wire_atoms_added_at_the_interface": 0, "wires_outer_layers": [{"atoms": 12, "spacing_from_the_partners_first_layer_A": 1.98}], "pairs_across_the_interface": {"Ru-Al": {"shortest_A": 2.57, "within_3.2_A": {"pairs_per_nm2": 15.8, "mean_A": 2.57}}, "Ru-O": {"shortest_A": 2.3, "within_2.54_A": {"pairs_per_nm2": 15.8, "mean_A": 2.3}}}, "work_of_separation_J_m2": 1.55, "work_of_parting_one_layer_within_the_wire_J_m2": 6.49, "found_by": "learned potentials' searches over translations and the number of the wire's atoms, with the lowest forms relaxed in r²SCAN. The orientation and termination were chosen, and the interface was kept sharp.", "works_between_the_materials": "They're of this form in a slab with the oxide's far face bare, since a second interface raises them."}, "in_the_perfect_crystal": [{"form": "in place of Ru", "r²SCAN": {"site_without_the_guest": {"neighbours": "12 Ru at a mean 2.67 Å", "Voronoi_volume_A3": 13.5}, "guest_to_neighbours_A": {"Ru": [2.69, 2.69, 2.69, 2.69, 2.69, 2.69, 2.74, 2.74, 2.74, 2.74, 2.74, 2.74]}, "guest_Voronoi_volume_A3": 14.1, "largest_move_of_the_host_A": 0.05, "guest_Bader_charge_e": 1.6}}], "at_the_interface": [{"form": "in place of Ru, 1.0 Å from the plane", "such_places_per_nm2": 15.79, "r²SCAN": {"site_without_the_guest": {"neighbours": "1 O at a mean 2.30 Å, 9 Ru at a mean 2.66 Å and 1 Al at a mean 2.57 Å", "Voronoi_volume_A3": 13.2}, "guest_to_neighbours_A": {"O": [2.06], "Al": [2.59], "Ru": [2.65, 2.67, 2.69, 2.71, 2.8, 2.81, 2.86, 2.86, 2.88]}, "guest_Voronoi_volume_A3": 14.0, "largest_move_of_the_host_A": 0.18}}, {"form": "in place of Ru, 3.0 Å from the plane", "such_places_per_nm2": 5.26, "r²SCAN": {"site_without_the_guest": {"neighbours": "12 Ru at a mean 2.66 Å", "Voronoi_volume_A3": 13.4}, "guest_to_neighbours_A": {"Ru": [2.65, 2.65, 2.65, 2.73, 2.73, 2.73, 2.73, 2.73, 2.73, 2.76, 2.76, 2.76]}, "guest_Voronoi_volume_A3": 14.2, "largest_move_of_the_host_A": 0.11, "guest_Bader_charge_e": 1.61}}, {"form": "in place of Ru, 3.0 Å from the plane", "such_places_per_nm2": 5.26, "r²SCAN": {"site_without_the_guest": {"neighbours": "12 Ru at a mean 2.65 Å", "Voronoi_volume_A3": 13.2}, "guest_to_neighbours_A": {"Ru": [2.62, 2.62, 2.62, 2.68, 2.68, 2.68, 2.72, 2.72, 2.72, 2.72, 2.72, 2.72]}, "guest_Voronoi_volume_A3": 13.7, "largest_move_of_the_host_A": 0.06, "guest_Bader_charge_e": 1.6}}, {"form": "in place of Ru, 3.0 Å from the plane", "such_places_per_nm2": 5.26, "r²SCAN": {"site_without_the_guest": {"neighbours": "12 Ru at a mean 2.65 Å", "Voronoi_volume_A3": 13.2}, "guest_to_neighbours_A": {"Ru": [2.62, 2.62, 2.62, 2.69, 2.69, 2.69, 2.72, 2.72, 2.72, 2.72, 2.72, 2.72]}, "guest_Voronoi_volume_A3": 13.7, "largest_move_of_the_host_A": 0.06, "guest_Bader_charge_e": 1.6}}, {"form": "interstitial, 0.5 Å from the plane, towards the Al2O3", "such_places_per_nm2": 5.26, "r²SCAN": {"nearest_site_of_the_clean_cell_A": 1.66, "guest_to_neighbours_A": {"O": [1.86, 1.86, 1.86], "Ru": [2.43, 2.43, 2.43], "Al": [2.48, 2.75, 2.75, 2.75]}, "guest_Voronoi_volume_A3": 9.9, "largest_move_of_the_host_A": 0.45}}], "cohesion": {"method": "The cell is parted between its two materials by 13 Å of vacuum, with a dipole correction, and relaxed. The change in the work of separation is the guest's energy on the faces less that in its lowest form at the interface (Rice and Wang's measure), so a positive one strengthens it and a negative one embrittles it. This is ideal brittle parting, with no plasticity, and it matters only as far as the guest gathers there. r²SCAN relaxed 3 of the potential's forms on the faces. The two materials stay joined at the cell's second interface.", "lab_check": "This sort missed its lab check, of the sign of a guest's effect on adhesion. With the guest in the lowest form that counted on either face, r²SCAN (in some cases r²SCAN+rVV10) had the right sign in 12 of 13 cases where it lowers a measured adhesion, and in 6 of 11 where it raises one (3 of 11 before we found values on oxides' faces unsound, and stopped counting them). With the guest kept on the wire's face those were 9 of 13 and 9 of 11. Most of the measurements are loose, and a bare face can be far more reactive than a real one.", "with_the_guest_on_the_face_of_the_wire": {"form": "in place of Ru, 0.5 Å beyond the outermost plane of the face of Ru", "r²SCAN": {"site_without_the_guest": {"neighbours": "9 Ru at a mean 2.66 Å"}, "guest_off_that_site_A": 0.52, "guest_to_neighbours_A": {"Ru": [2.81, 2.81, 2.82, 2.82, 2.82, 2.82, 3.01, 3.01, 3.01]}, "largest_move_of_the_host_A": 0.06, "guest_Bader_charge_e": 1.51, "change_in_work_function_eV": -0.16, "segregation_energy_eV": -1.75}, "at_this_coverage": {"r²SCAN": {"J_m2": -0.11, "percent_of_the_clean_work": -7.2}}}, "with_the_guest_on_the_face_of_the_other_material": "No value is given. In this cell a guest there can trade electrons with the wire, through the second interface, which it couldn't once they were parted. "}, "structure": {"about": "The lowest form at the interface, relaxed in r²SCAN, in Å, from the guest outwards. The interface is normal to z.", "cell": [[8.113, 4.684, 0.0], [-8.113, 4.684, 0.0], [0.0, 0.0, 24.559]], "atoms": "Mg 0.00 0.00 0.00; O -0.07 0.02 2.06; Al -1.54 0.90 1.87; Ru 1.22 -2.34 -0.30; Ru 2.65 0.13 -0.29; Ru -1.45 -2.25 -0.30; Ru 1.22 2.40 -0.30; Ru -0.09 -1.48 -2.38; Ru 1.24 0.84 -2.37; Ru -2.85 0.04 -0.27; Ru -1.44 2.46 -0.27; Ru -1.43 0.84 -2.35; O 1.11 -2.28 2.03; O -1.44 -2.14 2.03; O 2.61 0.20 2.03; O 1.11 2.39 2.03; Al 1.23 0.86 3.02; Al 2.59 -1.49 1.68; O -1.44 2.59 2.03; Al -0.12 -1.48 3.28; O -2.99 0.02 2.03; Ru 2.60 -1.49 -2.31; Ru -2.79 -1.49 -2.33; Ru -0.10 3.17 -2.33; Al -2.83 -1.50 3.02; O 1.24 -0.60 4.19; Al -1.47 -3.83 1.71; Ru -0.10 0.07 -4.46; O -0.05 1.59 4.18; O -1.57 -0.73 4.18; Al -0.11 3.22 3.28; Ru 4.02 -2.31 -0.29; Ru 1.26 -3.85 -2.35; Ru 3.97 0.85 -2.35; Ru -4.09 -2.31 -0.28; Ru -4.15 0.85 -2.34; Al 1.23 -3.81 3.02; O 4.02 2.32 2.03; O -4.08 2.33 2.03; O 2.49 1.60 4.19; Ru 1.26 -2.28 -4.48; Ru 2.61 0.06 -4.48; Al 3.93 0.86 3.28; O -0.04 -3.10 4.19; Ru -1.46 -2.28 -4.48; Ru 1.26 2.41 -4.48; Ru 5.25 0.04 -0.29; Ru -2.80 0.07 -4.48; Ru -1.45 2.41 -4.48; O -2.80 1.72 4.15; Al -4.19 0.85 3.28; Al -1.47 0.86 5.15; Ru -5.51 0.13 -0.29; O 5.16 0.05 2.04; O 2.49 -3.08 4.19; Al 1.24 0.86 5.63; O -2.82 -2.95 4.19; O 4.02 -0.76 4.19; O -5.50 0.21 2.04; O -4.10 -0.76 4.19; Al 2.58 -1.48 5.14; Al -5.53 -1.48 1.71; Ru 5.31 -1.50 -2.33; Ru -5.49 -1.49 -2.33; Al 5.28 -1.46 3.02; Ru 3.96 -2.28 -4.45; O -0.22 0.12 6.39; Ru -0.10 -4.62 -4.46; Al -2.83 -1.48 5.63; Ru -4.15 -2.27 -4.46; Al -1.47 -3.82 5.14; Ru -0.10 -1.49 -6.60; Ru 1.25 0.85 -6.61; Ru -1.45 0.85 -6.61; O 1.32 -2.19 6.39; O 2.61 -0.03 6.39; Al 1.24 -3.83 5.63; Ru 5.31 0.06 -4.47; O -1.45 2.31 6.39; O -2.74 0.15 6.39; O -1.45 -2.37 6.39; O 1.32 2.49 6.39; Ru -5.50 0.06 -4.47; Ru 6.67 0.83 -2.33; Ru 2.60 -1.49 -6.59; Ru -2.80 -1.49 -6.60; Ru -0.10 3.19 -6.59; Al -0.11 -1.48 7.46; Al -5.53 -1.48 5.14; Ru 1.25 -3.84 -6.61; Ru 3.96 0.85 -6.60; O 3.84 -2.23 6.39; Ru -1.45 -3.84 -6.61; O 6.55 -0.74 4.19; O 3.83 2.46 6.39; Ru -4.16 0.85 -6.60; Al 5.29 -1.47 5.64; Al -1.46 0.86 7.72; O -6.87 -0.60 4.19; Ru 8.07 0.02 -0.28; Al -0.11 3.20 7.46; Al 2.59 -1.48 7.72; O 8.09 -0.01 2.03; O 5.38 0.16 6.40; O -5.50 -0.03 6.39; Al 3.94 0.86 7.47; Al -4.17 0.86 7.46; Ru 5.31 -1.49 -6.61; O 1.20 -0.76 8.56; O -1.40 -0.71 8.56; O -0.14 1.70 8.56; Ru -0.11 0.07 -8.73; Ru -5.51 -1.49 -6.61; Al -1.46 -3.83 7.72; O -0.14 -2.98 8.56; O 2.66 1.63 8.56; Ru 1.25 -2.27 -8.75; Ru 2.60 0.07 -8.75; Ru -1.46 -2.27 -8.75; Ru 1.24 2.41 -8.75; O -2.86 1.58 8.56; Ru -2.81 0.07 -8.75; Ru -1.46 2.41 -8.75; Al 1.24 0.86 9.17; O 3.92 -0.64 8.56; O 2.66 -3.05 8.56; O 1.20 3.92 8.56; O -4.20 -0.64 8.56; Al -5.52 -1.48 7.72; Al -2.82 -1.48 9.17; Ru 3.95 -2.27 -8.74; Ru -0.11 -4.62 -8.74; Ru -4.16 -2.27 -8.74; Al 1.24 -3.83 9.17; O 7.89 0.12 6.39; O 5.26 1.58 8.56; Ru 5.30 0.07 -8.74; Ru -5.51 0.07 -8.74; Al 5.30 -1.49 9.17; O 6.72 -0.71 8.56; Ru -0.11 -1.48 -10.87; Ru -1.46 0.85 -10.87; Ru 1.24 0.85 -10.90; Ru 2.60 -1.49 -10.87; Ru -0.11 3.20 -10.86; Ru -2.81 -1.49 -10.90; Ru 3.95 0.85 -10.86; Ru -1.46 -3.83 -10.87; Ru 1.24 -3.83 -10.90; Ru -0.12 0.07 11.63; Ru -4.17 0.85 -10.86; Ru 1.24 -2.26 11.63; Ru 2.60 0.07 11.63; Ru -1.46 -2.27 11.63; Ru 1.24 2.43 11.63; Ru -2.82 0.08 11.63; Ru -1.46 2.42 11.63; Ru 5.30 -1.49 -10.90; Ru -5.52 -1.49 -10.87; Ru 3.94 -2.27 11.63; Ru -0.12 -4.61 11.63; Ru -4.17 -2.27 11.63; Ru 5.30 0.08 11.63; Ru -5.51 0.07 11.63"}, "run_times": ["relaxations with the learned potential PET-MAD, which propose the guest's sites, 3 runs (96 to 164 atoms): 184 to 419 s each on 16 vCPUs (AMD EPYC).", "r²SCAN relaxation, 11 runs (96 to 165 atoms): 108 to 1,958 s each on 8 vCPUs (AMD EPYC, Intel Xeon).", "r²SCAN single point, with a search for lower electronic states, in the DFT code, 8 runs (96 to 165 atoms): 428 to 1,493 s each on 16 vCPUs (AMD EPYC, AMD EPYC 9755, Intel Xeon).", "PBEsol stresses of the perfect crystal, for its lattice, in the DFT code (2 atoms): 13 s on 16 vCPUs (AMD EPYC).", "PBEsol single point, with a search for lower electronic states, in the DFT code, 2 runs (96 atoms): 361 to 392 s each on 8 vCPUs (AMD EPYC).", "RPBE stresses of the perfect crystal, for its lattice, in the DFT code (2 atoms): 13 s on 16 vCPUs (AMD EPYC).", "RPBE single point, with a search for lower electronic states, in the DFT code, 2 runs (96 atoms): 391 to 859 s each on 8 vCPUs (AMD EPYC, Intel Xeon).", "PBEsol single point, with a search for lower electronic states, in the DFT code, 2 runs (164 atoms): 33 to 42 s each on one H100.", "PBEsol single point, with a search for lower electronic states, in the DFT code, 2 runs (164 atoms): 27 to 37 s each on one H200.", "RPBE single point, with a search for lower electronic states, in the DFT code, 2 runs (164 atoms): 29 to 41 s each on one H100.", "RPBE single point, with a search for lower electronic states, in the DFT code, 2 runs (164 atoms): 28 to 42 s each on one H200.", "r²SCAN relaxation (164 atoms): 19 s on one H200.", "r²SCAN relaxation, 4 runs (164 to 165 atoms): 19 to 28 s each on one H100.", "r²SCAN single point, with a search for lower electronic states, in the DFT code (164 atoms): 70 s on one H200.", "r²SCAN single point, with a search for lower electronic states, in the DFT code (164 atoms): 74 s on one H100."]}